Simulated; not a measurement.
{"formula": "Ag2SnGeS4", "space_group": "Pmn2_1", "property": "point defect", "of": {"defect": "S vacancy", "site": ["S", "4b", 0.2037, 0.1863, 0.5945]}, "method": {"name": "DD-RSH-CAM supercell at one k-point, with the atoms held where r²SCAN left them after a search in PBEsol, and corrected for its size", "program": "VASP 6.6.1, with our DFT code for the band gap and the permittivities, our DFT code for the step to the valence-band top, and pydefect 0.10.1 for the correction", "known_error": "Seven anion vacancies' levels were 0.2 eV from measured ones on average. Any check of this hybrid's levels against measurement, here or in the notes, used r²SCAN's step from the supercell's highest filled level to the valence-band top. None was repeated with the hybrid's own step, which is used here. That step is calculated in our DFT code, and is taken to be the same in VASP."}, "notes": ["Charges from +2 to 0 were calculated, in a supercell of 64 atoms whose images lie 12.5 Å apart. There, at one mean-value k-point, away from Γ, VASP relaxed nine defect structures with PBEsol, and then, with r²SCAN, the best at each charge that the defect held. A relaxation stops, often at its first step in the second functional, once it is predicted to gain under 4 meV more in the first or 8 meV in the second, and that gain is counted. One that runs out of steps may have up to 50 meV left. The size correction (after Kumagai and Oba) uses a static permittivity of 10 to 25 by axis. Of three sites it is on the one that is lowest at a charge of +2, by 0.22 and 0.44 eV in PBEsol. Its other charges were started only there, and on another site its levels may differ.", "Only the nearest neighbours are listed, so longer bonds may be left out.", "The remaining notes are on the crystal's structure and ground state.", "r²SCAN puts Cu's and Ag's filled d levels too high, so such a compound's gap is typically 0.6 to 1.1 eV too narrow, and can close."], "caution": "Some of these results are doubtful; see the notes after them.", "structure": {"cell": {"a": 9.177, "b": 6.549, "c": 6.229}, "sites": [["Ag", "4b", 0.2464, 0.2007, 0], ["Sn", "2a", 0, 0.7357, 0.0324], ["Ge", "2a", 0, 0.3385, 0.4964], ["S", "2a", 0, 0.347, 0.1324], ["S", "2a", 0, 0.663, 0.6123], ["S", "4b", 0.2037, 0.1863, 0.5945]], "relaxed_in": "r²SCAN", "starting_structure": "a calculated one from the Alexandria database"}, "values": {"host_band_gap_eV": 2.34, "stable_charges": [2, 0], "further_charges_may_be_stable": true, "transition_levels": [{"charges": "+2/0", "above_valence_band_eV": 0.36, "below_conduction_band_eV": 1.98}]}, "ground_state": {"method": "r²SCAN", "program": "our DFT code", "energy_above_hull_meV_per_atom": 11, "magnetic_order": "none"}, "notes_on_the_results": {"notes": ["VASP then ran DD-RSH-CAM on three of the defect's structures and on the perfect cell, with the atoms held. Those are the states that were stable in r²SCAN or might become so, and the hybrid hasn't tested any other charge. The valence-band top is the perfect cell's highest level, moved by DD-RSH-CAM's own step from its k-point to the true top, and the gap of 2.3 eV is DD-RSH-CAM's by our DFT code. These values leave out spin–orbit coupling, which narrows the ground state's gap by 0.02 eV. The step from the perfect cell's highest filled level to the valence-band top is 0.46 eV, by two DD-RSH-CAM runs in our DFT code on r²SCAN's structures: the perfect supercell at its one k-point, and the crystal's own cell on a k-mesh. Having only one k-point shifts that level, usually downwards through the exact exchange, and counting the step from it cancels that error. DD-RSH-CAM's share of exact exchange falls from 100% at short range to 13% at long range, which is the inverse of the crystal's electronic permittivity, and is half way between at 0.4 Å.", "As the Fermi level rises through the gap, the defect's charge seems to go from +2 to 0. (+2/0) lies 0.36 eV above the valence-band top and 1.98 eV below the conduction-band bottom. It takes more than one electron at once (negative U), and there the charge +1 lies 0.40 eV higher. No negative state was found to be stable in the gap.", "Counting from the valence-band top, the study from r²SCAN's energies, in HSE06's gap of 2.2 eV, has (+2/0) at 0.32 eV. That puts (+2/0) 1.87 eV below HSE06's conduction-band bottom.", "At a charge of +2, one Ge atom nearby moves 1.0 Å away from the site, and then has 3 S at 2.12 to 2.20 Å. At a charge of 0, its nearest Ge (at first 2.21 Å away) moves about 0.45 Å inwards, and its 2 nearest Ag (at first 2.56 to 2.64 Å away) move about 0.5 Å outwards.", "No run was made at a negative charge, since the search stops where PBEsol shows no level of the defect's own for more electrons, so such a state isn't ruled out.", "The study in r²SCAN has these doubts, which the hybrid hasn't tested. A separate search, for the crystal's doping limits, found this defect lower, with a formation energy at the valence-band top of 3.81 eV at a charge of −2, though perhaps on another site. So a stable charge or a level may be missing or wrong here."]}, "run_times": {"this_property": ["Our DFT code, r²SCAN DFPT permittivity and Born charges with their ground state (16 atoms, 36 k-points, 567-point k-mesh for the density and further k-points of its own for the field's response): 4.0 min on 16 vCPUs (AMD EPYC).", "Our DFT code, RPA@r²SCAN dielectric matrix at one q-point with its ground state (16 atoms, 2 k-points, 1,562 empty bands, 150 eV screening cutoff): 79 s on 16 vCPUs (Intel Xeon).", "Our DFT code, DD-RSH-CAM single point (16 atoms, 24 k-points): 68 s on 16 vCPUs (AMD EPYC).", "Our DFT code, DD-RSH-CAM's screened stand-in single point with band energies (16 atoms, 24 k-points, bands at 9 k-points): 3.1 min on 16 vCPUs (AMD EPYC).", "Our DFT code, r²SCAN single point (16 atoms, 24 k-points): 12 s on 4 vCPUs (AMD EPYC).", "Our DFT code, HSE06 single point with band energies (16 atoms, 24 k-points, bands at 9 k-points): 3.4 min on 16 vCPUs (AMD EPYC).", "Our DFT code, r²SCAN single point with band energies (16 atoms, 64 k-points, bands at 4 k-points): 21 s on 4 vCPUs (Intel Xeon).", "Our DFT code, r²SCAN DFPT Γ-point phonons, permittivity and Born charges with their ground state (16 atoms, 36 k-points, 567-point k-mesh for the density and further k-points of its own for the field's response): 5.6 min on 16 vCPUs (AMD EPYC).", "pydefect, finite-size charge corrections, 10 runs: 1 to 3 s each on 4 vCPUs (AMD EPYC), summing to 21 s.", "Our DFT code, DD-RSH-CAM single point of the perfect supercell for the step to the valence-band top (64 atoms, 1 k-point): 1.8 min on 16 vCPUs (Intel Xeon).", "Our DFT code, DD-RSH-CAM single point with band edges for the step to the valence-band top (16 atoms, 48 k-points): 3.8 min on 16 vCPUs (Intel Xeon).", "Its runs, timed or not, include those on the perfect crystal, and the semilocal search for the defect's structures."]}}